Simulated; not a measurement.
{"formula": "RbAg2Ca2F7", "space_group": "C2/m", "property": "relaxed structure and formation energy", "method": {"name": "r²SCAN", "program": "dft", "known_error": "On oxides and halides in our tests, it missed measured formation enthalpies by 0.07 eV per atom and volumes by 1% on average. Its competing phases and elements may have used any of our builds. Put on one zero, their energies agreed within 0.13 meV per atom in nine of ten, but about one magnetic run in fifty ended in another state."}, "notes": ["The hull is built from a list of measured and predicted phases of these elements, in the same method. Most of those were relaxed by a learned potential and then loosely by DFT, which in a few left the potential's cell as it was.", "In our tests the cohesive energies of 22 transition metals missed by 0.4 eV per atom on average, and a compound carries its elements' errors in proportion.", "A label such as F1 counts that element's sites, in the structure's order.", "The formation energy is relative to bcc Rb, fcc Ag, fcc Ca and F₂ molecules.", "Our list of phases has no other structure of this formula, so none was compared.", "r²SCAN puts Cu's and Ag's filled d levels too high, so such a compound's gap is typically 1 to 2 eV too narrow, and can close."], "caution": "Some of these results are doubtful; see the notes after them.", "structure": {"cell": {"a": 19.518, "b": 4.589, "c": 4.447, "beta": 95.43}, "sites": [["Rb", "2a", 0, 0, 0], ["Ag", "4i", 0.227, 0, 0.836], ["Ca", "4i", 0.3869, 0, 0.454], ["F", "2d", 0, 0.5, 0.5], ["F", "4i", 0.1115, 0, 0.5714], ["F", "4i", 0.2711, 0, 0.3484], ["F", "4i", 0.3873, 0, 0.9515]], "relaxed_in": "r²SCAN", "before_relaxation": {"source": "a calculated one from the Alexandria database", "space_group": "C2/m", "cell": {"a": 21.332, "b": 4.486, "c": 4.652, "beta": 100.64}, "sites": [["Rb", "2a", 0, 0, 0], ["Ag", "4i", 0.2697, 0, 0.807], ["Ca", "4i", 0.3941, 0, 0.4107], ["F", "2d", 0, 0.5, 0.5], ["F", "4i", 0.1005, 0, 0.5886], ["F", "4i", 0.2826, 0, 0.3192], ["F", "4i", 0.3891, 0, 0.9065]]}}, "values": {"formation_energy_eV_per_atom": -2.929, "energy_above_hull_meV_per_atom": 72, "cohesive_energy_eV_per_atom": 4.33, "band_gap_eV": 2.07, "gap_is_direct": false, "least_direct_gap_eV": 2.3, "density_g_per_cm3": 4.31, "volume_Å3_per_atom": 16.52, "magnetic_order": "none", "dimensions_of_bonding": 3, "is_polar": false, "nearest_neighbours_Å": {"Ca–F": 2.2, "Ag–F": 2.36, "Rb–F": 3.02}, "neighbours": {"Rb": "12 F at 3.02 to 3.19 Å [RbF₁₂ cuboctahedron]", "Ag": "5 F (1 at 2.36, 1 at 2.41 and 3 at 2.44 Å) and 2 Ag at 2.82 Å", "Ca": "6 F at 2.20 to 2.30 Å [CaF₆ octahedron, angles 84 to 97°]", "F1": "2 Ca at 2.20 Å (180° apart) and 4 Rb at 3.19 Å", "F2": "2 Ca at 2.30 Å, 1 Ag at 2.44 Å and 2 Rb at 3.02 and 3.18 Å", "F3": "1 Ca at 2.26 Å and 4 Ag (1 at 2.36, 1 at 2.41 and 2 at 2.44 Å)", "F4": "2 Ca at 2.21 and 2.24 Å (180° apart) and 2 Rb at 3.17 Å"}, "shortest_distances_of_other_pairs_Å": {"Ag–Ca": 3.37, "Rb–Ca": 3.88}, "lowest_mixture_of_other_formulas": [{"formula": "CaF2", "space_group": "Fm-3m", "share_of_atoms": 0.333, "formation_energy_eV_per_atom": -4.245, "structure_is_from": "the Materials Project"}, {"formula": "RbCaF3", "space_group": "Pm-3m", "share_of_atoms": 0.278, "formation_energy_eV_per_atom": -3.72, "structure_is_from": "the Materials Project"}, {"formula": "Ag5F4", "space_group": "C2/m", "share_of_atoms": 0.25, "formation_energy_eV_per_atom": -1.064, "structure_is_from": "our own calculations"}, {"formula": "RbAgF3", "space_group": "I4/mcm", "share_of_atoms": 0.139, "formation_energy_eV_per_atom": -2.067, "structure_is_from": "the Materials Project"}], "energy_above_that_mixture_meV_per_atom": 72}, "notes_on_the_results": {"notes": ["DFT reaches this structure both by itself and after a learned potential has taken the relaxation's first steps. No distortion of lower symmetry was looked for, except any that an order of spins or orbitals brings, so the crystal may be unstable against one.", "The crystal's relaxation moved far from the starting structure.", "Through its 5 F, Ag shares edges with 4 Ag and 2 Ca, and corners with 4 Ag (Ag–F–Ag 138 to 140°) and 2 Ca. Through its 6 F, Ca shares edges with 2 Ag, and corners with 2 Ag and 5 Ca (Ca–F–Ca 174 to 180°). That count leaves out Rb.", "No moments survive from a start with parallel spins.", "The band gap is indirect, from a point near k = (0, 0.29, 0.5) to Γ. The least direct gap lies at Γ. Here k is in the reciprocal axes of the conventional cell."]}, "run_times": {"relaxation_and_ground_state": ["The learned potential PET-MAD, first guess at the structure, which DFT may not use (12 atoms): 15 s on 4 vCPUs (Intel Xeon).", "r²SCAN single point, 3 runs (12 atoms): from 18 s (48 k-points, spin-polarised) to 22 s (192 k-points) on 4 vCPUs (Intel Xeon), summing to 59 s.", "r²SCAN relaxation, 3 runs (12 atoms): from 7 s (30 k-points, 2 steps) to 26 s (48 k-points, 8 steps) on 4 vCPUs (Intel Xeon), summing to 54 s.", "r²SCAN single point with band energies (12 atoms, 48 k-points, bands at 109 k-points): 10 s on 16 vCPUs (Intel Xeon).", "r²SCAN single point with band energies (12 atoms, 48 k-points, bands at 13 k-points): 9 s on 4 vCPUs (Intel Xeon).", "Together these used 12 vCPU-minutes."]}}